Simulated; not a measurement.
{"formula": "Ac2NBr3", "space_group": "Ibam", "property": "electric field gradients and quadrupole couplings", "method": {"name": "r²SCAN+rVV10", "program": "dft", "known_error": "In our tests on 74 crystals, 83 quadrupole couplings of various elements lay typically 10% from the measured ones, and within 25% four times in five, though small ones can be far off."}, "notes": ["The gradients are for atoms at rest. Vzz is the tensor's principal value of largest size. A coupling is the size of eQVzz/h, for the isotope's tabulated quadrupole moment Q (Stone, IAEA, INDC(NDS)-0833, 2021). A site's number counts its element's sites in the structure's order.", "We haven't compared a gradient at Ac with measurement, so the known error doesn't cover it.", "The values leave out spin–orbit coupling.", "The remaining notes are on the crystal's structure and ground state.", "The gap of a halide in r²SCAN+rVV10 is typically 25 to 35% too narrow, by our tests."], "caution": "Some of these results are doubtful; see the notes after them.", "structure": {"cell": {"a": 7.407, "b": 14.702, "c": 6.514}, "sites": [["Ac", "8j", 0.1712, 0.0915, 0], ["N", "4a", 0, 0, 0.25], ["Br", "4b", 0.5, 0, 0.25], ["Br", "8j", 0.2017, 0.807, 0]], "relaxed_in": "r²SCAN+rVV10", "starting_structure": "a guess, made by putting other elements into another crystal's structure, and relaxing or resizing it with learned potentials"}, "values": {"sites": {"Ac": {"Vzz_1e21_V_per_m2": 16.7, "asymmetry": 0.88}, "N": {"Vzz_1e21_V_per_m2": -0.84, "asymmetry": 0.46, "isotope": "14N", "quadrupole_coupling_size_MHz": 0.414, "highest_NQR_line_MHz": 0.358}, "Br1": {"Vzz_1e21_V_per_m2": -11.8, "asymmetry": 0.9, "Vzz_axis": "along c (towards a neighbouring Br)", "isotope": "79Br", "quadrupole_coupling_size_MHz": 87.7, "highest_NQR_line_MHz": 49.5}, "Br2": {"Vzz_1e21_V_per_m2": -4.91, "asymmetry": 0.75, "Vzz_axis": "at 74° to its shortest bond (to Ac)", "isotope": "79Br", "quadrupole_coupling_size_MHz": 36.6, "highest_NQR_line_MHz": 20.0}}}, "ground_state": {"method": "r²SCAN+rVV10", "program": "dft", "energy_above_hull_meV_per_atom": 0, "magnetic_order": "none"}, "notes_on_the_results": {"notes": ["By Löwdin's projections, Br1's p orbital along the axis of Vzz holds 1.80 electrons, and the two across it 1.74 each on average; Br2's p orbital along the axis of Vzz holds 1.83 electrons, and the two across it 1.76 each on average. These counts move charge from anions to cations, so they compare only between sites with like neighbours, and to about 0.03 electron. In our tests an imbalance of under 0.2 electron followed the gradient poorly.", "Where the asymmetry is near 1, Vzz's sign and axis say little.", "The remaining notes are on the crystal's structure and ground state.", "Learned potentials relaxed some other structures of this formula and put them higher, and DFT didn't calculate them, so one may still be lower."]}, "run_times": {"this_property": ["r²SCAN+rVV10 single point with electric field gradients (12 atoms, 120 k-points): 71 s on 4 vCPUs (Intel Xeon).", "r²SCAN+rVV10 single point (12 atoms, 120 k-points): 82 s on 4 vCPUs (Intel Xeon).", "Together these used 10 vCPU-minutes."]}}